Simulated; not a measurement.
{"formula": "Ca3Ir2Ge4", "space_group": "C2/m", "property": "optical response and colour of a metal", "method": {"name": "r²SCAN", "program": "dft", "known_error": "In our tests on 21 metals, its reflectance near 633 nm missed the measured one by 4 percentage points in the median, but by 19 to 28 in copper, TiN and AuAl₂, and in an earlier test by 38 in VN."}, "notes": ["The spectrum is that of independent particles, without local fields or spin–orbit coupling. The free electrons' damping isn't calculated, but taken as 0.1 eV. The transitions between bands are smeared by 0.1 eV, and their lifetimes, which would smooth peaks and dips, are left out.", "A reflectance is a flat surface's at normal incidence, and the colour is that of its mirror reflection in daylight. They and ε are means over polarisations. The film is free-standing and has that mean ε, and the sunlight is AM1.5G. The sphere is far smaller than the wavelength, and a value for a range is a mean over photon energy.", "The lowest plasmon is taken as the first energy at which ε₁ rises through zero with an ε₂ under 2, or under 5 if that zero is sharp. The strongest peak of energy loss can lie far higher. Over 8 eV ε₁ often grazes zero, so the plasmon can be many eV wide, and another zero could have counted. Its energy hasn't been tested against measurement."], "structure": {"cell": {"a": 11.016, "b": 4.316, "c": 8.19, "beta": 107.26}, "sites": [["Ca", "2a", 0, 0, 0], ["Ca", "4i", 0.3867, 0, 0.3053], ["Ir", "4i", 0.3094, 0, 0.6384], ["Ge", "4i", 0.1035, 0, 0.4066], ["Ge", "4i", 0.2783, 0, 0.9201]], "relaxed_in": "r²SCAN", "starting_structure": "a calculated one from the Alexandria database"}, "values": {"unscreened_plasma_energy_of_free_electrons_eV": 3.01, "least_unscreened_plasma_energy_over_polarisations_eV": 2.4, "polarisation_of_plasmon_and_onset": "in the direction in which the crystal conducts best", "lowest_plasmon_eV": 15.27, "interband_onset_eV": null, "reflectance_percent": {"450 nm": 43, "550 nm": 44, "633 nm": 43, "650 nm": 44}, "permittivity_at_633_nm": {"ε1": 3.3, "ε2": 14}, "interband_ε2": {"0.5 eV": 29, "0.75 eV": 26, "1 eV": 25, "1.25 eV": 24, "1.5 eV": 20, "2 eV": 14, "3 eV": 10, "5 eV": 7.1}, "colour_CIELAB": {"L*": 72, "a*": -2, "b*": 1, "C*": 2}, "sunlight_absorbed_by_an_opaque_piece_percent": 51, "daylight_through_a_10_nm_film_percent": 31, "width_of_hyperbolic_range_eV": 0.0, "absorption_of_a_small_sphere_in_water_um2_per_um3": {"400 to 700 nm": 16, "700 to 1350 nm": 6.4}, "mean_interband_ε2_from_800_to_2500_nm": 25}, "ground_state": {"method": "r²SCAN", "program": "dft", "energy_above_hull_meV_per_atom": 30, "magnetic_order": "none"}, "notes_on_the_results": {"notes": ["The free electrons' plasma energy is 3.01 eV (3.4 at 16° from a, 3.2 along b and 2.4 at 33° from c). The plasmon is given for light polarised in the direction in which the crystal conducts best. That polarisation's ε₁ first rises through zero at 0.76 eV, but with an ε₂ of 23 that is too damped to count as a plasmon. The lowest zero that is sharp, or has little loss, is the plasmon at 15.27 eV.", "For light polarised in the direction in which the crystal conducts best, the ε₂ of the transitions between bands is already over 1 at 0.3 eV, the lowest energy that is looked at, so no onset is given. A clear window, in which it stays under 1 just above the plasmon, is looked for only where the plasmon lies under 5 eV.", "At 633 nm, by axis, ε is −1.1 + 14i at 35° from a, 5.0 + 15i along b and 5.9 + 12i at 52° from c. Depending on the polarisation, the reflectance runs from 34 to 50%, a contrast of 16 points.", "The absorption of a small sphere of it in water has no strong, clear peak between 0.5 and 5 eV, but rises to 57 μm² per μm³ by 5 eV. The sphere's plasmon needs ε₁ near −3.5 and a small ε₂.", "From 1.32 eV to 5.02 eV, ε₁ is negative for one polarisation and positive for another, and that is the widest of several such stretches. But to count as hyperbolic it has to be larger in size than ε₂ in both, and no such range is 0.05 eV wide. Within that stretch it comes nearest at 3.00 eV, where ε is −3.8 + 12i along b and 6.4 + 8.7i nearly perpendicular to the bc plane."]}, "run_times": {"this_property": ["r²SCAN single point with independent-particle optics (9 atoms, 384 k-points, 140 bands, k·p interpolation between the k-points): 53 s on 16 vCPUs (AMD EPYC)."]}}